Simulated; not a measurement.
{"formula": "LaScNi4", "space_group": "F-43m", "property": "optical response and colour of a metal", "method": {"name": "r²SCAN", "program": "dft", "known_error": "In our tests on 21 metals, its reflectance near 633 nm missed the measured one by 4 percentage points in the median, but by 19 to 28 in copper, TiN and AuAl₂, and in an earlier test by 38 in VN."}, "notes": ["The spectrum is that of independent particles, without local fields or spin–orbit coupling. The free electrons' damping isn't calculated, but taken as 0.1 eV. The transitions between bands are smeared by 0.1 eV, and their lifetimes, which would smooth peaks and dips, are left out.", "A reflectance is a flat surface's at normal incidence, and the colour is that of its mirror reflection in daylight. They and ε are means over polarisations. The film is free-standing and has that mean ε, and the sunlight is AM1.5G. The sphere is far smaller than the wavelength, and a value for a range is a mean over photon energy. The dip is the lowest clear local minimum from 390 to 750 nm, and its place is only rough.", "r²SCAN misplaces the f levels of La, so the transitions from or to them are unreliable.", "The lowest plasmon is taken as the first energy at which ε₁ rises through zero with an ε₂ under 2, or under 5 if that zero is sharp. The strongest peak of energy loss can lie far higher. Over 8 eV ε₁ often grazes zero, so the plasmon can be many eV wide, and another zero could have counted. Its energy hasn't been tested against measurement."], "values": {"unscreened_plasma_energy_of_free_electrons_eV": 2.65, "lowest_plasmon_eV": 10.54, "interband_onset_eV": null, "reflectance_percent": {"450 nm": 57, "550 nm": 62, "633 nm": 64, "650 nm": 63}, "permittivity_at_633_nm": {"ε1": -5.5, "ε2": 32}, "dip_in_reflectance": {"wavelength_nm": 740, "reflectance_percent": 59}, "interband_ε2": {"0.5 eV": 87, "0.75 eV": 72, "1 eV": 59, "1.25 eV": 40, "1.5 eV": 29, "2 eV": 31, "3 eV": 16, "5 eV": 6.9}, "plasmonic_quality_−ε1/ε2_at_633_nm": 0.17, "colour_CIELAB": {"L*": 83, "a*": 0, "b*": 6, "C*": 6}, "sunlight_absorbed_by_an_opaque_piece_percent": 37, "daylight_through_a_10_nm_film_percent": 18, "absorption_of_a_small_sphere_in_water_um2_per_um3": {"400 to 700 nm": 13, "700 to 1350 nm": 4.0}, "mean_interband_ε2_from_800_to_2500_nm": 56}, "structure": {"cell": {"a": 7.092}, "sites": [["La", "4a", 0, 0, 0], ["Sc", "4c", 0.25, 0.25, 0.25], ["Ni", "16e", 0.6235, 0.6235, 0.6235]], "relaxed_in": "r²SCAN", "starting_structure": "a calculated one from the Alexandria database"}, "ground_state": {"method": "r²SCAN", "program": "dft", "energy_above_hull_meV_per_atom": 62, "magnetic_order": "none"}, "notes_on_the_results": {"notes": ["The mean ε₁ first rises through zero at 0.22 eV, but with an ε₂ of 137 that is too damped to count as a plasmon. The lowest zero that is sharp, or has little loss, is the plasmon at 10.54 eV.", "The mean ε₂ of the transitions between bands is already over 1 at 0.3 eV, the lowest energy that is looked at, so no onset is given. A clear window, in which it stays under 1 just above the plasmon, is looked for only where the plasmon lies under 5 eV.", "The absorption of a small sphere of it in water has no strong, clear peak between 0.5 and 5 eV, but rises to 71 μm² per μm³ by 5 eV. The sphere's plasmon needs ε₁ near −3.5 and a small ε₂."]}, "run_times": {"this_property": ["r²SCAN single point with independent-particle optics (6 atoms, 9×9×9 k-mesh, 115 bands, k·p interpolation between the k-points): 47 s on 4 vCPUs (AMD EPYC)."]}}